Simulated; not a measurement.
{"formula": "WMo2Al", "space_group": "Ama2", "property": "relaxed structure and formation energy", "method": {"name": "r²SCAN", "program": "dft", "known_error": "On alloys and other crystals with few anions or none in our tests, it missed measured formation enthalpies by 0.05 eV per atom and volumes by 1.5% on average. Its competing phases and elements may have used any of our builds. Put on one zero, their energies agreed within 0.13 meV per atom in nine of ten, but about one magnetic run in fifty ended in another state."}, "notes": ["A learned potential took the relaxation's first steps, and DFT finished it. No distortion of lower symmetry was looked for, except any that an order of spins or orbitals brings, so the crystal may be unstable against one.", "The values with spin–orbit coupling rest on a further run, with no atom moved. All the others leave it out.", "The hull is built from a list of measured and predicted phases of these elements, in the same method. Most of those were relaxed by a learned potential and then loosely by DFT, which in a few left the potential's cell as it was.", "In our tests the cohesive energies of 22 transition metals missed by 0.4 eV per atom on average, and a compound carries its elements' errors in proportion.", "The states at the Fermi level are averaged over about 0.1 eV.", "A label such as Mo1 counts that element's sites, in the structure's order.", "The formation energy is relative to bcc W, bcc Mo and fcc Al.", "Our list of phases has no other structure of this formula, so none was compared."], "values": {"formation_energy_eV_per_atom": -0.199, "energy_above_hull_meV_per_atom": 8, "cohesive_energy_eV_per_atom": 5.9, "band_gap_eV": 0.0, "states_at_fermi_level_per_eV_per_atom": 0.44, "unenhanced_sommerfeld_coefficient_mJ_per_K2_per_mol_of_atoms": 1.04, "density_g_per_cm3": 11.0, "volume_Å3_per_atom": 15.2, "magnetic_order": "none", "formation_energy_with_spin_orbit_eV_per_atom": -0.19, "band_gap_with_spin_orbit_eV": 0.0, "states_at_fermi_level_with_spin_orbit_per_eV_per_atom": 0.44, "dimensions_of_bonding": 3, "is_polar": true, "nearest_neighbours_Å": {"Mo–Mo": 2.47, "W–Mo": 2.48, "Mo–Al": 2.76}, "neighbours": {"W": "8 Mo (2 at 2.48 to 2.49 and 6 at 3.02 to 3.05 Å), 4 Al (2 at 2.77 and 2 at 2.78 Å) and 2 W at 3.02 Å", "Mo1": "6 Mo (2 at 2.47, 2 at 3.03 and 2 at 3.05 Å, the nearest two 180° apart), 4 Al at 2.77 Å and 4 W (2 at 3.02 and 2 at 3.05 Å)", "Mo2": "4 W (1 at 2.48, 1 at 2.49 and 2 at 3.02 Å), 4 Al (2 at 2.76 and 2 at 2.77 Å) and 6 Mo (4 at 3.03 and 2 at 3.05 Å)", "Al": "8 Mo (2 at 2.76 and 6 at 2.77 Å) and 4 W (2 at 2.77 and 2 at 2.78 Å) [icosahedron]"}, "lowest_mixture_of_other_formulas": [{"formula": "Mo3Al", "space_group": "Pm-3n", "share_of_atoms": 0.619, "formation_energy_eV_per_atom": -0.257, "structure_is_from": "the Materials Project"}, {"formula": "W", "share_of_atoms": 0.25}, {"formula": "Mo3Al8", "space_group": "C2/m", "share_of_atoms": 0.131, "formation_energy_eV_per_atom": -0.372, "structure_is_from": "the Materials Project"}], "energy_above_that_mixture_meV_per_atom": 8}, "structure": {"cell": {"a": 4.931, "b": 7.024, "c": 7.024}, "sites": [["W", "4b", 0.25, 0.1237, 0], ["Mo", "4a", 0, 0, 0.3731], ["Mo", "4b", 0.25, 0.3746, 0.2506], ["Al", "4b", 0.25, 0.2483, 0.6247]], "relaxed_in": "r²SCAN", "before_relaxation": {"source": "a calculated one from the Open Quantum Materials Database", "space_group": "Ama2", "cell": {"a": 4.96, "b": 7.065, "c": 7.067}, "sites": [["W", "4b", 0.25, 0.1245, 0], ["Mo", "4a", 0, 0, 0.3741], ["Mo", "4b", 0.25, 0.3747, 0.2501], ["Al", "4b", 0.25, 0.2496, 0.6248]]}}, "notes_on_the_results": {"notes": ["The relaxed crystal is itself among the listed phases, one from OQMD.", "No lower state came from starting with parallel spins."]}, "run_times": {"relaxation_and_ground_state": ["The learned potential PET-MAD, first guess at the structure, which DFT may not use (8 atoms): 11 s on 4 vCPUs (AMD EPYC).", "r²SCAN single point, 5 runs (8 atoms): from 12 s (250 k-points, light settings) to 25 s (700 k-points) on 4 vCPUs (AMD EPYC), summing to 86 s.", "r²SCAN relaxation (8 atoms, 320 k-points, 5 steps): 9 s on 16 vCPUs (AMD EPYC).", "r²SCAN single point with band energies (8 atoms, 360 k-points, bands at 301 k-points): 10 s on 16 vCPUs (AMD EPYC).", "r²SCAN single point with density of states (8 atoms, 192 k-points, 1,536-point k-mesh for the density of states): 14 s on 16 vCPUs (AMD EPYC).", "r²SCAN+SOC single point with density of states (8 atoms, 192 k-points, 1,536-point k-mesh for the density of states): 29 s on 16 vCPUs (AMD EPYC).", "Together these used 23 vCPU-minutes."]}}